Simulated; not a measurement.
{"formula": "Y2Ge2O7", "space_group": "Fd-3m", "property": "effective masses", "method": {"name": "r²SCAN without spin–orbit coupling or phonons, as the bare bands' conductivity masses, averaged over each edge's carriers at 300 K", "program": "The DFT code and BoltzTraP2 26.3.1", "known_error": "In our tests against HSE06 with spin–orbit coupling, r²SCAN's mean masses were 8% off for the electrons of 12 semiconductors and 13% off for the holes of nine, which were mostly too light."}, "notes": ["The distance to the next band is the least at one k-point, among the states within 0.1 eV of the edge.", "Coordinates of k are in the reciprocal axes of the conventional cell.", "The remaining notes are on the crystal's structure and ground state.", "The gap in r²SCAN is typically 20 to 30% too narrow, by our tests."], "structure": {"origin_choice": 2, "cell": {"a": 9.915}, "sites": [["Y", "16c", 0, 0, 0], ["Ge", "16d", 0.5, 0.5, 0.5], ["O", "8a", 0.125, 0.125, 0.125], ["O", "48f", 0.4236, 0.125, 0.125]], "relaxed_in": "r²SCAN", "starting_structure": "a calculated one from the Materials Project"}, "values": {"electron_mass_mₑ": 0.35, "electron_density_of_states_mass_mₑ": 0.34, "effective_density_of_conduction_states_at_300_K_per_cm3": 5e+18, "conduction_bottom_at": "Γ", "distance_to_the_next_conduction_band_eV": 1.41, "hole_mass_mₑ": 2.6, "hole_density_of_states_mass_mₑ": 11, "effective_density_of_valence_states_at_300_K_per_cm3": 9.1e+20, "valence_top_at": "near k = (0.67, 0.67, 0)", "distance_to_the_next_valence_band_eV": 0.0}, "ground_state": {"method": "r²SCAN", "program": "dft", "energy_above_hull_meV_per_atom": 0, "magnetic_order": "none"}, "run_times": {"this_property": ["r²SCAN single point with band energies, 3 runs (22 atoms, 4×4×4 k-mesh): from 5 s (bands at 1 k-point) to 8 s (bands at 17 k-points) on 4 vCPUs (AMD EPYC), summing to 20 s.", "r²SCAN single point with band energies, 4 runs (22 atoms, 4×4×4 k-mesh): from 8 s (bands at 96 k-points) to 26 s (bands at 320 k-points) on 16 vCPUs (AMD EPYC), summing to 83 s.", "BoltzTraP2, band interpolation and Boltzmann transport (22 atoms, 7 bands, 336 irreducible k-points): 13 s on 4 vCPUs (AMD EPYC).", "Together these used 24 vCPU-minutes."]}}